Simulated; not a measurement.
{"property": "core-level binding energies and their shifts (XPS)", "surface": "bare GaAs(110)", "species": "NH3 (ammonia), adsorbed whole. Its N is bonded to 1 Ga of the surface.", "structure_from": "r²SCAN+rVV10 in our DFT code relaxed it, after a search with a learned potential. It's the lowest structure found in which the adsorbate stays whole, and its reactions, which may lead lower, weren't searched for. In that functional it lies at -1.35 eV from the clean slab and the free adsorbate.", "series": ["Core levels after adsorption of the hydrides of C, N, O and F on bare GaAs(110), changing the element", "Core levels after adsorption of the hydrides of group 15 on bare GaAs(110), changing the element", "Core levels after adsorption of NHx on bare GaAs(110), changing the number of H", "Core levels after adsorption of NH3 on the bare (110) faces of zinc-blende semiconductors, changing the compound"], "slab": "The slab was cut from the bulk crystal, with 5 atomic layers and a bare, relaxed back. The lowest 2 are held. Here its cell has 30 Ga, 30 As, N and 3 H in all, on 1.35 nm², which makes 0.74 of the added species per nm².", "definition": "A binding energy is the energy that takes one electron out of that atom's core shell, with the other electrons relaxed and the nuclei held, as in the main line of an X-ray photoelectron spectrum (XPS). It counts from the clean face's vacuum level, with the substrate's own lines held where they are on the clean face, as spectra are aligned in practice. A measured spectrum counts from the sample's Fermi level, and so lies several eV lower, so it's the distances between the lines here, the substrate's included, that compare with one. A shift is this line less the other, so that a positive one is a higher binding energy. Its initial-state part is the change in the depth of the shell's Kohn–Sham level without a hole, and its final-state part is the rest, which is negative where the hole is better screened. Satellites, multiplets and vibrations are left out.", "method": "Plane-wave PAW DFT in VASP 6.6.1, in r²SCAN, HSE06 and PBEsol, all on that one structure, with a cutoff of 450 eV, real-space projectors, Gaussian smearing of 0.05 eV, a shifted 2×2 mesh, and the Coulomb kernel cut off across the vacuum. The PAW files are Ga_d, As_GW, N_GW and H. Each energy is the difference of two self-consistent total energies, with and without the hole (ΔSCF). The hole is spherical and has no spin, and the rest of the core is frozen. The runs have no spin. The electron leaves the slab. Our own classical correction turns the thin slab, with a hole in every cell, into a thick solid with one hole. It treats the hole as a charge in a layered dielectric (after Komsa and Pasquarello, Phys. Rev. Lett. 110, 095505, 2013), whose permittivity is the slab's own answer to a field in r²SCAN. With a hole the bands' fillings are held, with few or no empty bands, so VASP's warnings of too few bands and of their order are expected. The energy is minimised until a step gains under 3 meV, or for at most 16 steps (twice, if those still gain over 30), in PBEsol from the ground state's orbitals, and then in each other functional from the last one's. That aims at the state which grows out of the ground state, though where the hole pulls an empty level down, electrons can drift into it. HSE06 took one point of that mesh, plus r²SCAN's change from there to the whole mesh. Charges are Bader's, from critic2, and count the hole's own. They're only a rough guide to a shift, since a hole makes its atom's basin swell, and the border between two atoms of one element moves easily. So a species' gain of Bader electrons overstates what the hole draws from the slab, most of all where its atom is bonded to the surface. A bond here is a distance within about 0.4 Å of the sum of two covalent radii.", "scale": "The calculation gives only differences, so each functional is made to match one measured line of each element, which no shift depends on: N 1s at 405.52 eV in NH3 gas (as given by Jana and Herbert, 2023); Ga 2p3/2 at 1116.4 eV from the Fermi level in gallium (as given by the X-Ray Data Booklet), with HSE06 made to match r²SCAN on GaMe3 gas instead; As 3d5/2 at 41.7 eV from the Fermi level in arsenic (as given by the X-Ray Data Booklet), with HSE06 made to match r²SCAN on AsH3 gas instead. ", "known_errors": "Our lab check was on bare and ended faces of Si, Ge, diamond and SiC, small organic molecules on Si and Ge, and bare III–V faces. r²SCAN missed 31 measured shifts between two lines of one element in one sample by 0.12 eV on average, or 25% of their mean size (HSE06 by 0.12 eV and PBEsol by 0.14 eV), and by 0.6 at most, and had the right sign in 24 of the 25 of 0.2 eV or more. It missed 6 distances between lines of unlike elements by 0.17 eV on average, or 0.06% (HSE06 by 0.16 eV and PBEsol by 0.24 eV), and by 0.3 at most. In a change of those from one species or surface to another it missed by 0.23 eV, or 25% of the changes' mean size. That met our own marks. It had no case like this one, with such a species on this sort of substrate, so these values' errors may be larger. The scale of Ga and As is set in a metallic crystal, and carries over to other materials less well. On such scales r²SCAN's binding energies of gases were off from measurements by -0.1 to +0.1 eV for Sn, -1.2 to -0.3 eV for Ti, -1.1 to -0.3 eV for Cr, +0.3 to +0.4 eV for Fe and +0.2 to +0.9 eV for Co (at most 0.3%), and no other element was tested. A distance between such a line and another element's has that error too, and shifts between like compounds should be surer. On the molecules by which we chose the PAW files, r²SCAN's shifts differed on average from those of all-electron PySCF, whose whole core relaxes, by 0.04 eV for N (1%; 8 molecules; 0.02 eV in the final-state part alone), 0.04 eV for Ga (2%; 4 molecules; 0.29 eV in the final-state part alone) and 0.07 eV for As (3%; 3 molecules; 0.03 eV in the final-state part alone). In tests on a few insulators and semiconductors, a line moved by 0.03 eV on average and 0.16 at most with the holes twice as far apart, at the same coverage (21 holes, in PBEsol); by 0.03 eV on average and 0.10 at most with a thicker slab (9 holes, in PBEsol); by 0.01 eV on average and 0.08 at most with a finer k-mesh (15 holes, in PBEsol); by 0.03 eV on average and 0.13 at most with a cutoff of 600 eV and exact projectors (9 holes, in r²SCAN). Between our thin slabs of one compound, the distance of the substrate's own lines from each other varies by up to about 0.4 eV (0.7 in SrTiO₃). No shift of a surface species from a free molecule was checked against measurements, and such a one also has the error of the face's vacuum level. The lines are for this coverage, and include the field of the species in the other cells. In three PBEsol tests outside metals, a quarter of the coverage moved a line by 0.14 to 0.37 eV, or 14 to 27% of the species' change to the vacuum level. A line also depends on its structure: bonds 0.02 Å shorter moved one molecule's Hf 4f by 0.22 eV.", "substrate": {"about": "Its own lines are of a hole on one atom near the clean slab's middle, which is only 4 Å under its outermost atoms, moved by their initial-state shifts to the mean of that element's atoms there.", "binding_energy_eV": {"Ga 2p3/2": {"r²SCAN": 1121.82, "HSE06": 1121.84, "PBEsol": 1121.66}, "As 3d5/2": {"r²SCAN": 45.7, "HSE06": 45.74, "PBEsol": 45.76}}, "electronic_permittivity_in_the_slab's_middle_in_r²SCAN": 12.0, "change_of_the_vacuum_level_from_the_clean_face's_in_r²SCAN_eV": -0.52}, "lines": [{"line": "N 1s", "atom": "N1", "which_is": "N in NH3, bonded to 3 H, and to Ga of the surface", "atoms_like_it_with_itself": 1, "bond_lengths_ang": {"H": [1.02, 1.02, 1.02], "surface Ga": [2.1]}, "height_over_the_clean_face's_outermost_heavy_atom_ang": 1.2, "binding_energy_eV": {"r²SCAN": 405.4, "HSE06": 405.4, "PBEsol": 405.26}, "shifts": [{"from": "free NH3's N bonded to 3 H", "eV": {"r²SCAN": -0.12, "HSE06": -0.12, "PBEsol": -0.26}, "initial-state_part_in_r²SCAN_eV": 2.86, "final-state_part_in_r²SCAN_eV": -2.98}], "in_r²SCAN": {"bader_charge_without_and_with_the_hole_e": [-1.3, -1.3], "species'_gain_of_bader_electrons_with_the_hole": 0.32, "correction_for_the_hole's_images_already_included_eV": 2.2}}, {"line": "Ga 2p3/2", "atom": "Ga2", "which_is": "surface Ga bonded to 3 As, and to N of the species", "atoms_like_it_with_itself": 1, "bond_lengths_ang": {"As": [2.44, 2.45, 2.45], "species N": [2.1]}, "height_over_the_clean_face's_outermost_heavy_atom_ang": -0.4, "binding_energy_eV": {"r²SCAN": 1121.9, "HSE06": 1121.92, "PBEsol": 1121.74}, "shifts": [{"from": "the substrate's own line", "eV": {"r²SCAN": 0.08, "HSE06": 0.08, "PBEsol": 0.08}, "initial-state_part_in_r²SCAN_eV": -0.25, "final-state_part_in_r²SCAN_eV": 0.33}], "in_r²SCAN": {"bader_charge_without_and_with_the_hole_e": [0.84, 0.8], "correction_for_the_hole's_images_already_included_eV": 2.05}}], "agreement_of_the_functionals": {"shifts_whose_sign_they_agree_on": 1, "shifts_whose_sign_they_disagree_on": 0, "other_shifts_within_0.1_eV_of_zero_in_one_or_more": 1, "their_mean_span": "0.07 eV, where the shifts are nearly zero"}, "clean_face's_top_atoms'_binding_energies_in_r²SCAN_eV": ["Ga bonded to 3 As, 0.7 Å deep: 1122.11"], "structure": {"about": "In Å, with z along the outward normal. The atoms with lines are numbered, and the rest of the species and the slab's nearest atoms follow.", "cell_ang": [[11.98, 0.0, 0.0], [0.0, 11.295, 0.0], [0.0, 0.0, 21.0]], "atoms": ["N1 0.00 0.00 0.00", "Ga2 0.00 1.37 -1.59", "H -0.81 -0.62 -0.06", "H 0.82 -0.61 -0.05", "H -0.01 0.46 0.91", "As 0.00 -0.24 -3.42", "As 1.99 2.74 -1.15", "As -1.99 2.74 -1.15", "As -1.99 -2.90 -1.18", "As 1.99 -2.90 -1.18"]}, "run_times": ["the ground state of a slab in VASP, in PBEsol and then r²SCAN, with its answer to a field (64 atoms): 940 s on 16 vCPUs (Intel Xeon).", "the ground state of a slab in VASP, in PBEsol and then r²SCAN and then HSE06 (64 atoms): 1,021 s on 16 vCPUs (AMD EPYC).", "a core hole of a slab in VASP, in PBEsol and then r²SCAN, 2 runs (64 atoms): 301 to 670 s each on 16 vCPUs (Intel Xeon).", "a core hole of a slab in VASP, in PBEsol and then r²SCAN and then HSE06, 2 runs (64 atoms): 786 to 1,108 s each on 16 vCPUs (Intel Xeon)."]}